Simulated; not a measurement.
{"formula": "ScZrIn", "space_group": "P6_3/mmc", "property": "a calculation that gave no result", "of": {"calculation": "magnetocrystalline anisotropy", "settings": {"functional": "r2SCAN", "self-consistent": false}}, "method": {"name": "magnetocrystalline anisotropy, for the crystal as relaxed in r²SCAN", "program": "dft"}, "notes": ["The remaining notes are on the crystal's structure and ground state.", "r²SCAN can give a metal moments that are too large, or that the real one lacks, and can choose the wrong order."], "caution": "The crystal's structure or ground state is in some doubt; see the notes after the results.", "structure": {"cell": {"a": 5.029, "c": 6.224}, "sites": [["Sc", "2c", "1/3", "2/3", 0.25], ["Zr", "2a", 0, 0, 0], ["In", "2d", "1/3", "2/3", 0.75]], "relaxed_in": "r²SCAN", "starting_structure": "a calculated one from the Alexandria database"}, "ground_state": {"method": "r²SCAN", "program": "dft", "energy_above_hull_meV_per_atom": 1, "magnetic_order": "antiferromagnetic"}, "notes_on_the_results": {"notes": ["The anisotropy is not settled, since the spins' response to spin–orbit coupling could not be solved.", "The remaining notes are on the crystal's structure and ground state.", "A non-collinear magnetic order, of which none was calculated, is likely to be lower.", "In its magnetic order, a distortion strains the crystal by up to 0.8%, which is averaged out in the structure that is given."]}, "run_times": {"this_calculation": ["r²SCAN single point with force-theorem magnetic anisotropy, stopped by an error (12 atoms, 192 k-points, spin-polarised): 55 s on 16 vCPUs (AMD EPYC)."]}}